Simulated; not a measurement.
{"material": "amorphous Be₀.₈Al₀.₂O₁.₁ on Si", "family": "amorphous insulators on silicon, germanium and other cubic channels", "design": {"channel": "Si", "host": "Be", "guest": "Al", "share": 0.2, "nitrogen": 0}, "what": "one periodic stack of amorphous Be₀.₈Al₀.₂O₁.₁ and Si(001), with two interfaces", "formula": "Al16Be64O104Si88", "method": "A stack is periodic, with two abrupt interfaces on Si(001), and has no native oxide, interlayer, hydrogen or fixed charge. The insulator has just enough extra anions to take the electrons of the faces' cut bonds. The insulator was melted and quenched between the faces by the learned potential PET-MAD, with every mass set to 25 u, under restraints that keep the channel whole, its back bonds free of anions, the anions apart and the film unpolarised. Then r²SCAN relaxed it for up to about eight steps at one k-point, with the channel's inner planes held, and lined up the two sides by the potentials at their atoms. The insulator's edges are medians over 6 cells of the glass alone, which PET-MAD quenched and r²SCAN relaxed. They are from PBE0 with 1/ε∞ of exact exchange, in one snapshot of PET-MAD's zero-point and 300 K vibrations. The channel's edges are HSE06's at r²SCAN's lattice, with the valence edge raised as spin–orbit coupling raises r²SCAN's. The code is our DFT code, but for the channel's lattice and spin–orbit shift and the glass's ε∞, which are VASP's.", "check_against_measurements": {"summary": "This method failed its check, against internal photoemission from one group on 12 channels and photoemission from seven groups on silicon. Between channels, a change in the insulator's conduction edge over the channel's valence edge was 0.68 eV off (root mean square), where 0.5 was allowed and predicting no change gives 0.70. A change of insulator was 0.69 eV off for electrons, against 0.64, and 0.87 for holes, against 0.92. Without silica, both were about twice as far off as predicting no change. Against internal photoemission, the conduction edges of insulators other than silica lay 0.5 eV too low on silicon, on average, and 0.5 eV too high on germanium. Barriers for holes were 0.7 eV too high on average, and Al₂O₃'s and HfO₂'s on silicon 0.9 to 2.3 eV too high. Nine of the alloy channels weren't compared, SiGe among them. The channel's gap, which the barrier for electrons subtracts, is unchecked, as are the density, the permittivity and the bonds.", "properties": {}}, "caveats": ["The potential feels no long-range field, and it sets where the ions near the interface end up, and so the interface's dipole. Melting eight pairs again in r²SCAN moved their mean barriers by up to 0.7 eV, and the standard errors leave that out.", "A stack has a gap if r²SCAN gives it over 0.3 eV at its one k-point. The others are averaged in, and the mean is unsound if they are the majority.", "By our own rule, a cell is partly crystallised if its cations' strongest Bragg peak is over half a perfect crystal's. Glassy ones have 0.15 to 0.4 of it, and some lie between.", "The hybrid's gaps of these glasses can miss those of real films by about 2 eV either way. Silica's is 9.9 eV against a measured 8.9 (Afanas'ev and Stesmans, 2000)."], "this_stack": {"electron_barrier_ev": 2.401, "hole_barrier_ev": 4.483, "r2scan_gap_at_one_k_point_ev": 1.208}, "mean_of_all_stacks": {"electron_barrier_ev": 2.09, "hole_barrier_ev": 4.794, "percent_with_a_gap": 80.0}, "partly_crystallised": false, "strongest_bragg_peak_of_the_cations": 0.123, "mean_atom_of_the_channel_faces": {"bonds_to_insulator_anions": 2.0, "bonds_to_insulator_cations": 0.0, "bonds_along_the_face": 0.0, "share_with_under_four_bonds": 0.0}, "largest_force_left_ev_angstrom": 0.131, "quench_ps": 14.1, "structure_from_learned_potential": {"lattice_angstrom": [[10.88, 0.0, 0.0], [0.0, 10.88, 0.0], [0.0, 0.0, 30.883]], "sites_fractional": [["Si", 0.9817, 0.9637, 0.4394], ["Si", 0.2589, 0.2792, 0.4377], ["Si", 0.0199, 0.523, 0.4445], ["Si", 0.2298, 0.7234, 0.435], ["Si", 0.5224, 0.0132, 0.4342], ["Si", 0.731, 0.2109, 0.4498], ["Si", 0.4725, 0.4739, 0.4397], ["Si", 0.7669, 0.7644, 0.4368], ["Si", 0.1206, 0.3845, 0.3948], ["Si", 0.3705, 0.1275, 0.3979], ["Si", 0.1223, 0.8675, 0.3936], ["Si", 0.3747, 0.6165, 0.394], ["Si", 0.6253, 0.3614, 0.4023], ["Si", 0.8741, 0.1179, 0.4001], ["Si", 0.6298, 0.8737, 0.3919], ["Si", 0.8755, 0.6182, 0.3973], ["Si", 0.9963, 0.2486, 0.3546], ["Si", 0.2493, 0.9992, 0.3531], ["Si", 0.9955, 0.7441, 0.3511], ["Si", 0.247, 0.4999, 0.3498], ["Si", 0.5003, 0.2482, 0.3535], ["Si", 0.7541, 0.003, 0.3511], ["Si", 0.4982, 0.7478, 0.3518], ["Si", 0.7463, 0.4922, 0.3552], ["Si", 0.125, 0.125, 0.3082], ["Si", 0.375, 0.375, 0.3082], ["Si", 0.125, 0.625, 0.3082], ["Si", 0.375, 0.875, 0.3082], ["Si", 0.625, 0.125, 0.3082], ["Si", 0.875, 0.375, 0.3082], ["Si", 0.625, 0.625, 0.3082], ["Si", 0.875, 0.875, 0.3082], ["Si", 0.0, 0.0, 0.2642], ["Si", 0.25, 0.25, 0.2642], ["Si", 0.0, 0.5, 0.2642], ["Si", 0.25, 0.75, 0.2642], ["Si", 0.5, 0.0, 0.2642], ["Si", 0.75, 0.25, 0.2642], ["Si", 0.5, 0.5, 0.2642], ["Si", 0.75, 0.75, 0.2642], ["Si", 0.125, 0.375, 0.2202], ["Si", 0.375, 0.125, 0.2202], ["Si", 0.125, 0.875, 0.2202], ["Si", 0.375, 0.625, 0.2202], ["Si", 0.625, 0.375, 0.2202], ["Si", 0.875, 0.125, 0.2202], ["Si", 0.625, 0.875, 0.2202], ["Si", 0.875, 0.625, 0.2202], ["Si", 0.0, 0.25, 0.1761], ["Si", 0.25, 0.0, 0.1761], ["Si", 0.0, 0.75, 0.1761], ["Si", 0.25, 0.5, 0.1761], ["Si", 0.5, 0.25, 0.1761], ["Si", 0.75, 0.0, 0.1761], ["Si", 0.5, 0.75, 0.1761], ["Si", 0.75, 0.5, 0.1761], ["Si", 0.125, 0.125, 0.1321], ["Si", 0.375, 0.375, 0.1321], ["Si", 0.125, 0.625, 0.1321], ["Si", 0.375, 0.875, 0.1321], ["Si", 0.625, 0.125, 0.1321], ["Si", 0.875, 0.375, 0.1321], ["Si", 0.625, 0.625, 0.1321], ["Si", 0.875, 0.875, 0.1321], ["Si", 0.0017, 0.9996, 0.0872], ["Si", 0.2469, 0.2504, 0.0871], ["Si", 0.0007, 0.4992, 0.089], ["Si", 0.2551, 0.7464, 0.0887], ["Si", 0.5045, 0.9944, 0.0869], ["Si", 0.752, 0.2486, 0.0885], ["Si", 0.4998, 0.5017, 0.0866], ["Si", 0.7507, 0.749, 0.0858], ["Si", 0.1211, 0.377, 0.043], ["Si", 0.3709, 0.119, 0.0454], ["Si", 0.1287, 0.8688, 0.0459], ["Si", 0.378, 0.6277, 0.0409], ["Si", 0.63, 0.3771, 0.0447], ["Si", 0.8786, 0.1268, 0.0432], ["Si", 0.6319, 0.8729, 0.0385], ["Si", 0.8804, 0.6221, 0.0439], ["Si", 0.977, 0.2727, 0.9982], ["Si", 0.2714, 0.9687, 0.0019], ["Si", 0.0228, 0.7319, 0.0007], ["Si", 0.2238, 0.5242, 0.0007], ["Si", 0.5201, 0.2258, 0.0071], ["Si", 0.7372, 0.0288, 0.9964], ["Si", 0.485, 0.7695, 0.9942], ["Si", 0.7742, 0.4813, 0.9999], ["Al", 0.5637, 0.6923, 0.6298], ["Be", 0.0324, 0.0623, 0.67], ["O", 0.6354, 0.3949, 0.7523], ["O", 0.2532, 0.4685, 0.8619], ["O", 0.2635, 0.5528, 0.7676], ["O", 0.6784, 0.913, 0.5364], ["O", 0.0308, 0.2077, 0.9539], ["Be", 0.4212, 0.8242, 0.4968], ["Be", 0.6401, 0.5929, 0.4999], ["O", 0.21, 0.906, 0.8723], ["Al", 0.5356, 0.0651, 0.6826], ["Be", 0.0631, 0.3069, 0.8217], ["O", 0.2752, 0.458, 0.9573], ["O", 0.3231, 0.3881, 0.5955], ["O", 0.8374, 0.7226, 0.5556], ["Be", 0.5776, 0.1444, 0.5802], ["O", 0.687, 0.5872, 0.7905], ["Be", 0.6939, 0.4369, 0.7974], ["Be", 0.6091, 0.7118, 0.8035], ["O", 0.1245, 0.6284, 0.9843], ["Be", 0.3371, 0.5504, 0.8897], ["O", 0.8084, 0.8301, 0.7518], ["O", 0.1777, 0.9875, 0.788], ["Be", 0.2249, 0.4824, 0.5777], ["O", 0.0436, 0.9576, 0.6359], ["O", 0.3683, 0.3732, 0.4554], ["Be", 0.0986, 0.3181, 0.6757], ["Be", 0.8911, 0.2539, 0.7782], ["Be", 0.9067, 0.4685, 0.7002], ["O", 0.3908, 0.3471, 0.746], ["O", 0.7124, 0.5516, 0.9608], ["O", 0.5501, 0.2149, 0.8008], ["O", 0.4553, 0.7347, 0.671], ["O", 0.7252, 0.4115, 0.6075], ["Al", 0.1865, 0.538, 0.8168], ["Al", 0.4479, 0.7296, 0.727], ["O", 0.5401, 0.7199, 0.948], ["Be", 0.6685, 0.8958, 0.7387], ["Be", 0.2213, 0.6597, 0.7377], ["Al", 0.791, 0.5764, 0.5819], ["Be", 0.5986, 0.1146, 0.7702], ["Be", 0.8484, 0.1417, 0.6977], ["O", 0.2664, 0.0621, 0.6105], ["Be", 0.9422, 0.5006, 0.7912], ["Be", 0.7917, 0.9799, 0.5682], ["Be", 0.2242, 0.3307, 0.8759], ["O", 0.2446, 0.9351, 0.5483], ["Be", 0.3812, 0.2865, 0.566], ["Be", 0.5799, 0.0074, 0.5122], ["Be", 0.5799, 0.4872, 0.8792], ["Be", 0.1953, 0.6893, 0.6032], ["O", 0.4959, 0.0372, 0.5542], ["O", 0.2304, 0.3927, 0.6789], ["O", 0.4812, 0.7159, 0.8274], ["Be", 0.6564, 0.9332, 0.6396], ["Be", 0.9967, 0.201, 0.8955], ["O", 0.8386, 0.3784, 0.8039], ["O", 0.7918, 0.9558, 0.6218], ["O", 0.0902, 0.7699, 0.5701], ["O", 0.0613, 0.843, 0.7316], ["Be", 0.8469, 0.1972, 0.5367], ["O", 0.1264, 0.6294, 0.455], ["O", 0.154, 0.556, 0.6192], ["O", 0.8699, 0.8653, 0.4529], ["O", 0.9215, 0.9416, 0.5495], ["Al", 0.4977, 0.728, 0.8867], ["Be", 0.776, 0.3368, 0.6456], ["O", 0.6215, 0.1012, 0.4644], ["Al", 0.8148, 0.3766, 0.8631], ["Be", 0.3279, 0.3057, 0.7055], ["Al", 0.7846, 0.6525, 0.8584], ["O", 0.8114, 0.1989, 0.653], ["O", 0.1381, 0.6393, 0.6987], ["O", 0.4815, 0.5739, 0.7364], ["O", 0.5206, 0.5505, 0.4807], ["O", 0.3347, 0.6921, 0.8929], ["O", 0.6284, 0.6176, 0.882], ["O", 0.3954, 0.0382, 0.9032], ["Be", 0.6232, 0.5445, 0.7372], ["Be", 0.5212, 0.2867, 0.7558], ["O", 0.1639, 0.2384, 0.4737], ["O", 0.3926, 0.9835, 0.6747], ["Be", 0.0228, 0.4978, 0.6183], ["O", 0.6461, 0.3882, 0.8495], ["Be", 0.4489, 0.1687, 0.9086], ["Be", 0.2323, 0.7575, 0.8682], ["Be", 0.0376, 0.7438, 0.6967], ["O", 0.7876, 0.408, 0.6882], ["Be", 0.0071, 0.4692, 0.5368], ["Be", 0.421, 0.6544, 0.5614], ["O", 0.0876, 0.1856, 0.6786], ["O", 0.7692, 0.9888, 0.8604], ["O", 0.707, 0.7145, 0.4832], ["Be", 0.3093, 0.3339, 0.6397], ["O", 0.375, 0.8716, 0.9832], ["Be", 0.0486, 0.0627, 0.7906], ["O", 0.0645, 0.4415, 0.8055], ["O", 0.0161, 0.2028, 0.7929], ["O", 0.5902, 0.1709, 0.8865], ["O", 0.0538, 0.0006, 0.4822], ["O", 0.2906, 0.7777, 0.4811], ["O", 0.2605, 0.8039, 0.6269], ["O", 0.9384, 0.9787, 0.7889], ["Be", 0.9987, 0.0363, 0.5253], ["O", 0.5624, 0.8778, 0.8851], ["O", 0.776, 0.0318, 0.9461], ["Be", 0.3758, 0.8489, 0.6536], ["O", 0.1507, 0.6897, 0.8342], ["O", 0.6384, 0.938, 0.6908], ["O", 0.7756, 0.7589, 0.9081], ["Be", 0.7023, 0.8653, 0.8758], ["O", 0.0144, 0.4398, 0.6659], ["O", 0.7199, 0.7876, 0.8291], ["Al", 0.7903, 0.9322, 0.8059], ["O", 0.2783, 0.6382, 0.5589], ["O", 0.9959, 0.1757, 0.5401], ["Be", 0.3228, 0.0929, 0.6528], ["O", 0.7212, 0.6524, 0.6289], ["O", 0.0938, 0.2811, 0.8692], ["O", 0.6738, 0.0018, 0.7752], ["Be", 0.7532, 0.108, 0.621], ["O", 0.8182, 0.2197, 0.7386], ["O", 0.9826, 0.8154, 0.8736], ["Be", 0.5444, 0.8868, 0.5651], ["O", 0.9394, 0.5084, 0.5799], ["Be", 0.4708, 0.9714, 0.8685], ["Be", 0.7482, 0.791, 0.5253], ["O", 0.4055, 0.9495, 0.8233], ["Be", 0.9084, 0.9087, 0.6528], ["O", 0.6824, 0.5297, 0.5409], ["O", 0.9192, 0.5423, 0.7424], ["Be", 0.738, 0.3306, 0.725], ["Be", 0.9514, 0.8059, 0.5604], ["Be", 0.9336, 0.9167, 0.7407], ["Be", 0.2662, 0.9612, 0.8251], ["Be", 0.2732, 0.9844, 0.9115], ["O", 0.5019, 0.5775, 0.5936], ["Be", 0.0126, 0.7205, 0.8378], ["O", 0.0335, 0.0557, 0.8967], ["O", 0.4663, 0.7765, 0.5401], ["O", 0.3666, 0.2249, 0.6658], ["O", 0.5247, 0.2858, 0.5692], ["Al", 0.7427, 0.1076, 0.8971], ["O", 0.459, 0.4813, 0.9029], ["O", 0.4732, 0.2583, 0.958], ["Be", 0.3262, 0.0584, 0.5616], ["O", 0.7521, 0.129, 0.5683], ["O", 0.7935, 0.248, 0.4943], ["O", 0.4861, 0.9346, 0.4778], ["O", 0.9716, 0.807, 0.9601], ["O", 0.1314, 0.4056, 0.548], ["Be", 0.3809, 0.4867, 0.7522], ["O", 0.9654, 0.4831, 0.4903], ["Al", 0.2194, 0.7816, 0.5338], ["O", 0.8523, 0.5191, 0.8794], ["Be", 0.5844, 0.252, 0.8452], ["Al", 0.3865, 0.3702, 0.9337], ["O", 0.5661, 0.8473, 0.6121], ["O", 0.6201, 0.1209, 0.9974], ["O", 0.9146, 0.0122, 0.6977], ["O", 0.8498, 0.2327, 0.886], ["O", 0.601, 0.0937, 0.6297], ["Al", 0.5927, 0.4343, 0.5774], ["O", 0.9106, 0.649, 0.8126], ["O", 0.2931, 0.1949, 0.5446], ["O", 0.3356, 0.2641, 0.8951], ["Be", 0.1829, 0.8787, 0.7532], ["Be", 0.0619, 0.9305, 0.8782], ["O", 0.2025, 0.0123, 0.9555], ["Al", 0.1743, 0.9288, 0.6036], ["O", 0.5553, 0.1672, 0.7253], ["Be", 0.7872, 0.6863, 0.6717], ["Be", 0.6757, 0.6607, 0.933], ["Be", 0.1519, 0.5223, 0.671], ["O", 0.9135, 0.7589, 0.6699], ["O", 0.2972, 0.7834, 0.7447], ["O", 0.5528, 0.8072, 0.7613], ["Be", 0.4621, 0.8358, 0.8019], ["O", 0.7142, 0.6397, 0.7121], ["Be", 0.0835, 0.0816, 0.9419], ["Al", 0.8156, 0.6655, 0.7587], ["O", 0.8725, 0.3738, 0.9834], ["Be", 0.9085, 0.7979, 0.9172], ["Al", 0.143, 0.2495, 0.5291]]}, "structure_after_r2scan": {"lattice_angstrom": [[10.88, 0.0, 0.0], [0.0, 10.88, 0.0], [0.0, 0.0, 30.883]], "sites_fractional": [["Si", 0.9802, 0.9667, 0.4397], ["Si", 0.258, 0.283, 0.4382], ["Si", 0.0172, 0.5272, 0.4447], ["Si", 0.2276, 0.7256, 0.4357], ["Si", 0.5206, 0.0164, 0.4341], ["Si", 0.7296, 0.2139, 0.4492], ["Si", 0.4711, 0.4765, 0.4402], ["Si", 0.7654, 0.7694, 0.437], ["Si", 0.1189, 0.3869, 0.3956], ["Si", 0.3683, 0.1297, 0.3986], ["Si", 0.1218, 0.8702, 0.3944], ["Si", 0.3737, 0.6191, 0.3947], ["Si", 0.6244, 0.364, 0.4029], ["Si", 0.8732, 0.1205, 0.4005], ["Si", 0.628, 0.8764, 0.3922], ["Si", 0.8729, 0.6211, 0.3978], ["Si", 0.9968, 0.2497, 0.3544], ["Si", 0.2496, 0.9998, 0.353], ["Si", 0.9961, 0.7451, 0.3514], ["Si", 0.2467, 0.5008, 0.3501], ["Si", 0.5001, 0.2487, 0.3536], ["Si", 0.7547, 0.0038, 0.351], ["Si", 0.4979, 0.7483, 0.3518], ["Si", 0.746, 0.4931, 0.355], ["Si", 0.125, 0.125, 0.3082], ["Si", 0.375, 0.375, 0.3082], ["Si", 0.125, 0.625, 0.3082], ["Si", 0.375, 0.875, 0.3082], ["Si", 0.625, 0.125, 0.3082], ["Si", 0.875, 0.375, 0.3082], ["Si", 0.625, 0.625, 0.3082], ["Si", 0.875, 0.875, 0.3082], ["Si", 0.0, 0.0, 0.2642], ["Si", 0.25, 0.25, 0.2642], ["Si", 0.0, 0.5, 0.2642], ["Si", 0.25, 0.75, 0.2642], ["Si", 0.5, 0.0, 0.2642], ["Si", 0.75, 0.25, 0.2642], ["Si", 0.5, 0.5, 0.2642], ["Si", 0.75, 0.75, 0.2642], ["Si", 0.125, 0.375, 0.2202], ["Si", 0.375, 0.125, 0.2202], ["Si", 0.125, 0.875, 0.2202], ["Si", 0.375, 0.625, 0.2202], ["Si", 0.625, 0.375, 0.2202], ["Si", 0.875, 0.125, 0.2202], ["Si", 0.625, 0.875, 0.2202], ["Si", 0.875, 0.625, 0.2202], ["Si", 0.0, 0.25, 0.1761], ["Si", 0.25, 0.0, 0.1761], ["Si", 0.0, 0.75, 0.1761], ["Si", 0.25, 0.5, 0.1761], ["Si", 0.5, 0.25, 0.1761], ["Si", 0.75, 0.0, 0.1761], ["Si", 0.5, 0.75, 0.1761], ["Si", 0.75, 0.5, 0.1761], ["Si", 0.125, 0.125, 0.1321], ["Si", 0.375, 0.375, 0.1321], ["Si", 0.125, 0.625, 0.1321], ["Si", 0.375, 0.875, 0.1321], ["Si", 0.625, 0.125, 0.1321], ["Si", 0.875, 0.375, 0.1321], ["Si", 0.625, 0.625, 0.1321], ["Si", 0.875, 0.875, 0.1321], ["Si", 0.0006, 0.0016, 0.0879], ["Si", 0.2461, 0.2523, 0.0873], ["Si", 0.0012, 0.5004, 0.0887], ["Si", 0.2544, 0.7474, 0.089], ["Si", 0.5042, 0.9954, 0.0874], ["Si", 0.7508, 0.25, 0.0888], ["Si", 0.4989, 0.5027, 0.0871], ["Si", 0.7503, 0.7499, 0.0864], ["Si", 0.1242, 0.3806, 0.0419], ["Si", 0.3706, 0.1215, 0.0462], ["Si", 0.1278, 0.8723, 0.047], ["Si", 0.3783, 0.6299, 0.0411], ["Si", 0.6297, 0.3806, 0.0452], ["Si", 0.8787, 0.1293, 0.0436], ["Si", 0.6325, 0.8755, 0.0391], ["Si", 0.8802, 0.6255, 0.0443], ["Si", 0.9754, 0.278, 0.9996], ["Si", 0.2713, 0.9717, 0.0035], ["Si", 0.0218, 0.7378, 0.0018], ["Si", 0.2237, 0.5327, 0.9996], ["Si", 0.5201, 0.2286, 0.0088], ["Si", 0.7362, 0.0326, 0.9977], ["Si", 0.4838, 0.7741, 0.9958], ["Si", 0.7738, 0.4852, 0.0007], ["Al", 0.561, 0.7019, 0.6313], ["Be", 0.0296, 0.0727, 0.6718], ["O", 0.6344, 0.4036, 0.7543], ["O", 0.2511, 0.4793, 0.8656], ["O", 0.2626, 0.5622, 0.7699], ["O", 0.6757, 0.92, 0.5372], ["O", 0.0308, 0.2142, 0.9552], ["Be", 0.4184, 0.8291, 0.4972], ["Be", 0.6381, 0.5975, 0.5003], ["O", 0.2098, 0.9143, 0.874], ["Al", 0.5345, 0.0729, 0.6844], ["Be", 0.0639, 0.3169, 0.8238], ["O", 0.2774, 0.4799, 0.9529], ["O", 0.3187, 0.3981, 0.5973], ["O", 0.8342, 0.7319, 0.5565], ["Be", 0.5733, 0.1525, 0.5813], ["O", 0.6853, 0.5955, 0.7922], ["Be", 0.6939, 0.4451, 0.7994], ["Be", 0.6074, 0.7189, 0.8062], ["O", 0.1227, 0.6353, 0.9843], ["Be", 0.3242, 0.5578, 0.9003], ["O", 0.8073, 0.8392, 0.7539], ["O", 0.176, 0.9972, 0.7905], ["Be", 0.2206, 0.492, 0.579], ["O", 0.0412, 0.969, 0.6374], ["O", 0.3666, 0.3769, 0.4564], ["Be", 0.0942, 0.3299, 0.6779], ["Be", 0.8908, 0.2634, 0.7803], ["Be", 0.9035, 0.4784, 0.7023], ["O", 0.3898, 0.3566, 0.7475], ["O", 0.712, 0.5549, 0.9612], ["O", 0.5499, 0.2244, 0.8026], ["O", 0.4531, 0.7454, 0.6728], ["O", 0.7194, 0.421, 0.6099], ["Al", 0.1885, 0.5474, 0.8199], ["Al", 0.447, 0.7395, 0.7289], ["O", 0.5394, 0.7239, 0.9497], ["Be", 0.6671, 0.9045, 0.7405], ["Be", 0.219, 0.6694, 0.7401], ["Al", 0.7873, 0.5868, 0.5829], ["Be", 0.5973, 0.1237, 0.7719], ["Be", 0.8461, 0.1516, 0.6995], ["O", 0.2664, 0.0686, 0.6121], ["Be", 0.9429, 0.5107, 0.7935], ["Be", 0.7882, 0.9881, 0.5692], ["Be", 0.2244, 0.3406, 0.8782], ["O", 0.2399, 0.9438, 0.5496], ["Be", 0.3765, 0.2962, 0.5677], ["Be", 0.577, 0.0132, 0.5125], ["Be", 0.5797, 0.4967, 0.8808], ["Be", 0.1907, 0.699, 0.6046], ["O", 0.4937, 0.0456, 0.5548], ["O", 0.2264, 0.4035, 0.6812], ["O", 0.4785, 0.7231, 0.8295], ["Be", 0.6541, 0.9411, 0.6409], ["Be", 0.9974, 0.2087, 0.8975], ["O", 0.8387, 0.3871, 0.8061], ["O", 0.7892, 0.9652, 0.6233], ["O", 0.0868, 0.7791, 0.5715], ["O", 0.0599, 0.8537, 0.7338], ["Be", 0.8436, 0.2038, 0.5374], ["O", 0.1237, 0.6331, 0.4562], ["O", 0.1492, 0.5659, 0.6209], ["O", 0.8684, 0.8689, 0.4542], ["O", 0.9182, 0.9509, 0.5507], ["Al", 0.4937, 0.7317, 0.889], ["Be", 0.7716, 0.3462, 0.6473], ["O", 0.6198, 0.1051, 0.4639], ["Al", 0.8147, 0.385, 0.8654], ["Be", 0.3248, 0.3154, 0.7072], ["Al", 0.7856, 0.6617, 0.8608], ["O", 0.8061, 0.2077, 0.6549], ["O", 0.1361, 0.6494, 0.7009], ["O", 0.48, 0.5832, 0.7379], ["O", 0.519, 0.5517, 0.4818], ["O", 0.3302, 0.7018, 0.8969], ["O", 0.6293, 0.6264, 0.8831], ["O", 0.3943, 0.0463, 0.9049], ["Be", 0.6219, 0.5546, 0.7395], ["Be", 0.5197, 0.2959, 0.7574], ["O", 0.163, 0.2455, 0.475], ["O", 0.3907, 0.9928, 0.6769], ["Be", 0.0183, 0.5071, 0.6196], ["O", 0.646, 0.397, 0.8513], ["Be", 0.4478, 0.1766, 0.9102], ["Be", 0.231, 0.7658, 0.8706], ["Be", 0.0363, 0.755, 0.6984], ["O", 0.7853, 0.4165, 0.6902], ["Be", 0.0029, 0.4776, 0.5377], ["Be", 0.4168, 0.6632, 0.563], ["O", 0.0811, 0.1976, 0.6806], ["O", 0.7655, 0.997, 0.8621], ["O", 0.7047, 0.7195, 0.4837], ["Be", 0.3051, 0.345, 0.6416], ["O", 0.3741, 0.8754, 0.9838], ["Be", 0.0474, 0.0729, 0.7926], ["O", 0.0655, 0.4515, 0.8077], ["O", 0.0169, 0.2135, 0.7946], ["O", 0.5899, 0.1799, 0.8886], ["O", 0.0504, 0.0041, 0.4831], ["O", 0.2871, 0.7827, 0.4821], ["O", 0.2563, 0.8128, 0.629], ["O", 0.9358, 0.9901, 0.7906], ["Be", 0.9961, 0.0442, 0.5258], ["O", 0.559, 0.8829, 0.8872], ["O", 0.777, 0.0344, 0.9472], ["Be", 0.3706, 0.858, 0.6561], ["O", 0.1507, 0.7001, 0.8358], ["O", 0.637, 0.9457, 0.6925], ["O", 0.7745, 0.7678, 0.9103], ["Be", 0.6993, 0.8728, 0.8779], ["O", 0.0106, 0.4513, 0.6677], ["O", 0.719, 0.7957, 0.831], ["Al", 0.7887, 0.9405, 0.8078], ["O", 0.274, 0.6469, 0.5607], ["O", 0.9929, 0.1835, 0.5407], ["Be", 0.3227, 0.1016, 0.6541], ["O", 0.7191, 0.6624, 0.6306], ["O", 0.0945, 0.2893, 0.8711], ["O", 0.6719, 0.0104, 0.777], ["Be", 0.7492, 0.1172, 0.6223], ["O", 0.8173, 0.2292, 0.7408], ["O", 0.9813, 0.8249, 0.875], ["Be", 0.5408, 0.8953, 0.566], ["O", 0.935, 0.5169, 0.5811], ["Be", 0.4698, 0.9782, 0.8706], ["Be", 0.7457, 0.7984, 0.5252], ["O", 0.4048, 0.9579, 0.8251], ["Be", 0.9059, 0.919, 0.6542], ["O", 0.6782, 0.5388, 0.5426], ["O", 0.9173, 0.5505, 0.7447], ["Be", 0.736, 0.3389, 0.7269], ["Be", 0.9484, 0.8153, 0.5611], ["Be", 0.9315, 0.9267, 0.7425], ["Be", 0.2658, 0.9717, 0.8273], ["Be", 0.2733, 0.9901, 0.9137], ["O", 0.4981, 0.5873, 0.5954], ["Be", 0.0125, 0.731, 0.839], ["O", 0.0337, 0.0633, 0.8981], ["O", 0.4606, 0.7857, 0.5416], ["O", 0.3613, 0.2349, 0.6674], ["O", 0.52, 0.2946, 0.5712], ["Al", 0.7424, 0.1151, 0.8992], ["O", 0.4602, 0.4927, 0.9045], ["O", 0.4696, 0.2652, 0.9604], ["Be", 0.3218, 0.067, 0.5626], ["O", 0.7488, 0.1371, 0.5698], ["O", 0.7895, 0.2502, 0.4945], ["O", 0.484, 0.9392, 0.4784], ["O", 0.9713, 0.8156, 0.9616], ["O", 0.1276, 0.4152, 0.5493], ["Be", 0.3792, 0.4963, 0.7536], ["O", 0.9618, 0.4894, 0.491], ["Al", 0.2159, 0.7902, 0.5347], ["O", 0.8533, 0.5277, 0.881], ["Be", 0.5832, 0.2613, 0.8474], ["Al", 0.3904, 0.379, 0.9346], ["O", 0.5646, 0.8562, 0.6132], ["O", 0.6194, 0.1254, 0.9963], ["O", 0.9121, 0.0218, 0.6995], ["O", 0.8496, 0.2403, 0.8878], ["O", 0.5974, 0.1018, 0.6312], ["Al", 0.5888, 0.4432, 0.579], ["O", 0.9101, 0.6584, 0.8144], ["O", 0.2884, 0.204, 0.5468], ["O", 0.3383, 0.2738, 0.896], ["Be", 0.182, 0.8889, 0.7554], ["Be", 0.0623, 0.939, 0.8794], ["O", 0.2013, 0.0171, 0.9572], ["Al", 0.1713, 0.9377, 0.6049], ["O", 0.5539, 0.1761, 0.7269], ["Be", 0.7849, 0.6971, 0.6734], ["Be", 0.6747, 0.6668, 0.9347], ["Be", 0.148, 0.5334, 0.6727], ["O", 0.9118, 0.7695, 0.6718], ["O", 0.2953, 0.7929, 0.7467], ["O", 0.5518, 0.8152, 0.7636], ["Be", 0.4614, 0.8438, 0.8043], ["O", 0.7132, 0.649, 0.7139], ["Be", 0.0824, 0.0869, 0.9437], ["Al", 0.8141, 0.6746, 0.7606], ["O", 0.8711, 0.3775, 0.9838], ["Be", 0.9065, 0.8099, 0.919], ["Al", 0.1395, 0.2589, 0.53]]}, "definitions": "The barrier for holes is the channel's valence edge less the insulator's, and that for electrons is the insulator's conduction edge less the channel's. By our own rule, the glass's valence edge passes over one filled level for every 20 anions, which in oxides usually puts it 0.2 to 0.7 eV under the highest, and with nitrogen can put it further. Its conduction edge passes over up to as many empty levels that are spread over fewer than ten atoms.", "run_times": ["r²SCAN and HSE06 on the channel's crystal in our DFT code (8 atoms): 26 s on 16 vCPUs (Intel Xeon).", "melt, quench and vibrations of the glass with PET-MAD, 6 runs (147 atoms): 2,526 to 6,368 s each on 4 vCPUs (AMD EPYC).", "r²SCAN relaxation of the glass in our DFT code, 6 runs (147 atoms): 114 to 233 s each on 16 vCPUs (AMD EPYC).", "levels of the glass in our DFT code, once with HSE06 and twice with dielectric-dependent PBE0, 6 runs (147 atoms): 139 to 283 s each on 16 vCPUs (AMD EPYC, Intel Xeon).", "melt and quench of the insulator on the channel with PET-MAD, 10 runs (272 atoms): 1,223 to 3,339 s each on 16 vCPUs (AMD EPYC, Intel Xeon).", "r²SCAN relaxation of the stack in our DFT code, 10 runs (272 atoms): 116 to 390 s each on 16 vCPUs (AMD EPYC, Intel Xeon)."]}